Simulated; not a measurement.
{"formula": "Pt7AuBi2Sb2", "space_group": "I4/mmm", "property": "orbital make-up of the electronic states", "method": {"name": "r²SCAN, with Löwdin's projections of the states", "program": "our DFT code", "known_error": "In our tests on 61 crystals, our DFT code and VASP agreed within 0.05 eV on a centre and 1 point on a share nine times in ten, but another choice of orbitals often changes a share by 10 to 60% of itself, and typically moves a centre by 0.1 eV, or by 0.3 for an early metal's d and 0.7 for a metal's p."}, "notes": ["Our DFT code projects the states on free atoms' orbitals, made orthogonal by Löwdin's method, and our own script averages over energy, so counts and shares are approximate.", "A shell's centre is the mean energy of the middle 80% of its filled states, over all its element's atoms, and its marks are the means around their 10% and 90% points. Its count includes its share of the bonds, so a formally empty shell has one too.", "Energies are from the Fermi level, and states are counted down to −12 eV, or −17 for Bi 6s, Bi 6p, Sb 5s and Sb 5p. A shell may have gaps between its marks, so its centre is a mean and needn't be a level. Weight in a distant band can pull a mark far out, and the centre too.", "Densities of states are of both spins, and are converged to about 5%, except beside narrow peaks and in dips. Those at the Fermi level are averaged over about 0.1 eV, so beside a steep edge they take in its tail.", "The rest of the states lies in shells that aren't named, such as most elements' outer s, or in no orbital, as between the atoms. Most metals' empty p shells aren't projected on, so their neighbours' counts and shares take in part of that weight."], "values": {"filled_shells": {"Pt 5d": {"electrons_per_atom": 9.1, "centre_eV": -3.24, "lower_mark_eV": -5.6, "upper_mark_eV": -1.1}, "Au 5d": {"electrons_per_atom": 9.6, "centre_eV": -4.34, "lower_mark_eV": -6.1, "upper_mark_eV": -1.4}, "Bi 6s": {"electrons_per_atom": 1.9, "centre_eV": -11.05, "lower_mark_eV": -12.5, "upper_mark_eV": -4.7}, "Bi 6p": {"electrons_per_atom": 3.0, "centre_eV": -3.51, "lower_mark_eV": -6.2, "upper_mark_eV": -0.7}, "Sb 5s": {"electrons_per_atom": 1.7, "centre_eV": -9.94, "lower_mark_eV": -11.4, "upper_mark_eV": -3.4}, "Sb 5p": {"electrons_per_atom": 3.1, "centre_eV": -4.09, "lower_mark_eV": -6.5, "upper_mark_eV": -0.9}}, "states_at_the_fermi_level_per_eV_per_atom": 0.54, "mean_states_per_eV_per_atom_in_ranges_from_the_fermi_level": {"−1.5 to 0 eV": 0.84, "−0.3 to 0 eV": 0.5, "0 to 0.3 eV": 0.5, "0 to 1.5 eV": 0.39}, "shares_at_the_fermi_level_percent": {"Pt 5d": 47, "Sb 5p": 16, "Bi 6p": 14, "Au 5d": 6, "Bi 6s": 2, "Sb 5s": 1, "the rest": 15}, "states_at_the_fermi_level_per_eV_per_atom_of_its_element": {"Pt 5d": 0.43, "Au 5d": 0.35, "Bi 6s": 0.051, "Bi 6p": 0.44, "Sb 5s": 0.038, "Sb 5p": 0.5}}, "structure": {"cell": {"a": 3.983, "c": 31.924}, "sites": [["Pt", "2a", 0, 0, 0], ["Pt", "4e", 0, 0, 0.1995], ["Pt", "8g", 0, 0.5, 0.0649], ["Au", "2b", 0, 0, 0.5], ["Bi", "4e", 0, 0, 0.2866], ["Sb", "4e", 0, 0, 0.118]], "relaxed_in": "r²SCAN", "starting_structure": "a calculated one from the Alexandria database"}, "ground_state": {"method": "r²SCAN", "program": "our DFT code", "energy_above_hull_meV_per_atom": 48, "magnetic_order": "none"}, "notes_on_the_results": {"notes": ["Within 1.5 eV of the Fermi level the density of states, per eV and atom and averaged over about 0.1 eV, is highest (1.36) at −1.45 eV. Within 1.5 eV of the Fermi level it is lowest (0.33) at +0.55 eV.", "These states are calculated without spin–orbit coupling, which would split Au 5d, Bi 6p, Pt 5d and Sb 5p."]}, "run_times": {"this_property": ["Our DFT code, r²SCAN single point with density of states (12 atoms, 9×9×9 k-mesh, 17×17×17 k-mesh for the density of states): 1.9 min on 16 vCPUs (Intel Xeon)."]}}